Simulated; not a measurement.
{"formula": "Li3Pd4Sb", "space_group": "I4/mmm", "property": "relaxed structure and formation energy", "method": {"name": "r²SCAN", "program": "dft", "known_error": "On alloys and other crystals with few anions or none in our tests, it missed measured formation enthalpies by 0.05 eV per atom and volumes by 1.5% on average. Its competing phases and elements may have used any of our builds. Put on one zero, their energies agreed within 0.13 meV per atom in nine of ten, but about one magnetic run in fifty ended in another state."}, "notes": ["A learned potential took the relaxation's first steps, and DFT finished it. No distortion of lower symmetry was looked for, except any that an order of spins or orbitals brings, so the crystal may be unstable against one.", "The values with spin–orbit coupling rest on a further run, with no atom moved. All the others leave it out.", "The hull is built from a list of measured and predicted phases of these elements, in the same method. Most of those were relaxed by a learned potential and then loosely by DFT, which in a few left the potential's cell as it was.", "In our tests the cohesive energies of 22 transition metals missed by 0.4 eV per atom on average, and a compound carries its elements' errors in proportion.", "The states at the Fermi level are averaged over about 0.1 eV.", "A label such as Li1 counts that element's sites, in the structure's order.", "The formation energy is relative to bcc Li, fcc Pd (ferromagnetic in r²SCAN, unlike the real metal; the moments lower that metal by about 10 meV per Pd atom) and rhombohedral Sb.", "Our list of phases has no other structure of this formula, so none was compared."], "structure": {"cell": {"a": 4.43, "c": 11.736}, "sites": [["Li", "2a", 0, 0, 0], ["Li", "4e", 0, 0, 0.2457], ["Pd", "8g", 0, 0.5, 0.129], ["Sb", "2b", 0, 0, 0.5]], "relaxed_in": "r²SCAN", "before_relaxation": {"source": "a calculated one from the Alexandria database", "space_group": "I4/mmm", "cell": {"a": 4.463, "c": 11.849}, "sites": [["Li", "2a", 0, 0, 0], ["Li", "4e", 0, 0, 0.246], ["Pd", "8g", 0, 0.5, 0.1287], ["Sb", "2b", 0, 0, 0.5]]}}, "values": {"formation_energy_eV_per_atom": -0.535, "energy_above_hull_meV_per_atom": 7, "cohesive_energy_eV_per_atom": 3.49, "band_gap_eV": 0.0, "states_at_fermi_level_per_eV_per_atom": 0.28, "unenhanced_sommerfeld_coefficient_mJ_per_K2_per_mol_of_atoms": 0.65, "density_g_per_cm3": 8.19, "volume_Å3_per_atom": 14.4, "magnetic_order": "none", "formation_energy_with_spin_orbit_eV_per_atom": -0.529, "band_gap_with_spin_orbit_eV": 0.0, "states_at_fermi_level_with_spin_orbit_per_eV_per_atom": 0.28, "dimensions_of_bonding": 3, "is_polar": false, "nearest_neighbours_Å": {"Li–Pd": 2.6, "Pd–Sb": 2.68}, "neighbours": {"Li1": "8 Pd at 2.68 Å, 2 Li at 2.88 Å and 4 Sb at 3.13 Å", "Li2": "8 Pd (4 at 2.60 and 4 at 2.66 Å), 1 Li at 2.88 Å and 1 Sb at 2.98 Å", "Pd": "6 Li (2 at 2.60, 2 at 2.66 and 2 at 2.68 Å), 2 Sb at 2.68 Å and 2 Pd at 2.84 and 3.03 Å", "Sb": "8 Pd at 2.68 Å and 6 Li (2 at 2.98 and 4 at 3.13 Å)"}, "lowest_mixture_of_other_formulas": [{"formula": "Li2Pd5Sb", "space_group": "Pbam", "share_of_atoms": 0.5, "formation_energy_eV_per_atom": -0.521, "structure_is_by_analogy": true}, {"formula": "Li5Pd6Sb", "space_group": "Cmmm", "share_of_atoms": 0.375, "formation_energy_eV_per_atom": -0.504, "structure_is_from": "OQMD"}, {"formula": "Li3Sb", "space_group": "P6_3/mmc", "share_of_atoms": 0.125, "formation_energy_eV_per_atom": -0.742, "structure_is_from": "the Materials Project"}], "energy_above_that_mixture_meV_per_atom": 7}, "notes_on_the_results": {"notes": ["The relaxed crystal is itself among the listed phases, one from Alexandria.", "No lower state came from starting with parallel spins.", "Its electrons could fill whole bands, but these overlap the next by at least 1.37 eV."]}, "run_times": {"relaxation_and_ground_state": ["The learned potential PET-MAD, first guess at the structure, which DFT may not use (8 atoms): 17 s on 4 vCPUs (AMD EPYC).", "r²SCAN single point, 5 runs (8 atoms): from 5 s (256 k-points, light settings) to 10 s (256 k-points, spin-polarised, light settings) on 4 vCPUs (Intel Xeon 6975P-C), summing to 37 s.", "r²SCAN relaxation (8 atoms, 400 k-points, 6 steps): 17 s on 4 vCPUs (Intel Xeon Platinum 8259CL).", "r²SCAN single point with band energies (8 atoms, 400 k-points, bands at 184 k-points): 18 s on 4 vCPUs (Intel Xeon 6975P-C).", "r²SCAN single point with density of states (8 atoms, 147 k-points, 1,176-point k-mesh for the density of states): 30 s on 4 vCPUs (AMD EPYC 7R43).", "r²SCAN+SOC single point with density of states (8 atoms, 147 k-points, 1,176-point k-mesh for the density of states): 31 s on 4 vCPUs (Intel Xeon 6975P-C).", "Together these used 10 vCPU-minutes."]}}